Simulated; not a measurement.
{"formula": "C16H13F6N5O", "space_group": "P1", "property": "electric field gradients and quadrupole couplings", "method": {"name": "r²SCAN+rVV10", "program": "dft", "known_error": "In our tests on 74 crystals, 83 quadrupole couplings of various elements lay typically 10% from the measured ones, and within 25% four times in five, though small ones can be far off."}, "notes": ["The gradients are for atoms at rest. Vzz is the tensor's principal value of largest size. A coupling is the size of eQVzz/h, for the isotope's tabulated quadrupole moment Q (Stone, IAEA, INDC(NDS)-0833, 2021). A site's number counts its element's sites in the structure's order.", "Our tests had no ²H, and no ¹⁴N in a molecule. Where water or a CH₃, NH₃ or NH₄ group turns, a measured coupling is an average, and can be far smaller.", "The remaining notes are on the crystal's structure and ground state.", "In a crystal of molecules, the gap in r²SCAN+rVV10 was typically 35 to 45% narrower than by G₀W₀ in our tests."], "caution": "Some of these results are doubtful; see the notes after them.", "values": {"sites": {"C1": {"Vzz_1e21_V_per_m2": -2.4, "asymmetry": 0.72}, "C2": {"Vzz_1e21_V_per_m2": -0.73, "asymmetry": 0.97}, "C3": {"Vzz_1e21_V_per_m2": 1.99, "asymmetry": 0.15}, "C4": {"Vzz_1e21_V_per_m2": 3.84, "asymmetry": 0.89}, "C5": {"Vzz_1e21_V_per_m2": 4.15, "asymmetry": 0.21}, "C6": {"Vzz_1e21_V_per_m2": 4.1, "asymmetry": 0.74}, "C7": {"Vzz_1e21_V_per_m2": 3.64, "asymmetry": 0.56}, "C8": {"Vzz_1e21_V_per_m2": 3.16, "asymmetry": 0.76}, "C9": {"Vzz_1e21_V_per_m2": -0.95, "asymmetry": 0.76}, "C10": {"Vzz_1e21_V_per_m2": 4.3, "asymmetry": 0.86}, "C11": {"Vzz_1e21_V_per_m2": -3.3, "asymmetry": 0.03}, "C12": {"Vzz_1e21_V_per_m2": 1.49, "asymmetry": 0.85}, "C13": {"Vzz_1e21_V_per_m2": 1.76, "asymmetry": 0.18}, "C14": {"Vzz_1e21_V_per_m2": -2.29, "asymmetry": 0.08}, "C15": {"Vzz_1e21_V_per_m2": 1.74, "asymmetry": 0.2}, "C16": {"Vzz_1e21_V_per_m2": 1.97, "asymmetry": 0.48}, "H1": {"Vzz_1e21_V_per_m2": 2.88, "asymmetry": 0.07, "isotope": "2H", "quadrupole_coupling_size_MHz": 0.199, "highest_NQR_line_MHz": 0.153}, "H2": {"Vzz_1e21_V_per_m2": 2.49, "asymmetry": 0.03, "isotope": "2H", "quadrupole_coupling_size_MHz": 0.172, "highest_NQR_line_MHz": 0.13}, "H3": {"Vzz_1e21_V_per_m2": 2.74, "asymmetry": 0.02, "isotope": "2H", "quadrupole_coupling_size_MHz": 0.19, "highest_NQR_line_MHz": 0.143}, "H4": {"Vzz_1e21_V_per_m2": 2.34, "asymmetry": 0.0, "isotope": "2H", "quadrupole_coupling_size_MHz": 0.162, "highest_NQR_line_MHz": 0.121}, "H5": {"Vzz_1e21_V_per_m2": 2.68, "asymmetry": 0.06, "isotope": "2H", "quadrupole_coupling_size_MHz": 0.185, "highest_NQR_line_MHz": 0.142}, "H6": {"Vzz_1e21_V_per_m2": 2.54, "asymmetry": 0.04, "isotope": "2H", "quadrupole_coupling_size_MHz": 0.176, "highest_NQR_line_MHz": 0.133}, "H7": {"Vzz_1e21_V_per_m2": 2.74, "asymmetry": 0.06, "isotope": "2H", "quadrupole_coupling_size_MHz": 0.189, "highest_NQR_line_MHz": 0.145}, "H8": {"Vzz_1e21_V_per_m2": 2.78, "asymmetry": 0.02, "isotope": "2H", "quadrupole_coupling_size_MHz": 0.192, "highest_NQR_line_MHz": 0.145}, "H9": {"Vzz_1e21_V_per_m2": 2.7, "asymmetry": 0.02, "isotope": "2H", "quadrupole_coupling_size_MHz": 0.187, "highest_NQR_line_MHz": 0.141}, "H10": {"Vzz_1e21_V_per_m2": 3.34, "asymmetry": 0.17, "isotope": "2H", "quadrupole_coupling_size_MHz": 0.231, "highest_NQR_line_MHz": 0.183}, "H11": {"Vzz_1e21_V_per_m2": 2.9, "asymmetry": 0.07, "isotope": "2H", "quadrupole_coupling_size_MHz": 0.2, "highest_NQR_line_MHz": 0.154}, "H12": {"Vzz_1e21_V_per_m2": 2.64, "asymmetry": 0.04, "isotope": "2H", "quadrupole_coupling_size_MHz": 0.183, "highest_NQR_line_MHz": 0.139}, "H13": {"Vzz_1e21_V_per_m2": 2.66, "asymmetry": 0.08, "isotope": "2H", "quadrupole_coupling_size_MHz": 0.184, "highest_NQR_line_MHz": 0.141}, "O": {"Vzz_1e21_V_per_m2": -14.7, "asymmetry": 0.3, "isotope": "17O", "quadrupole_coupling_size_MHz": 9.1, "highest_NQR_line_MHz": 2.68}, "N1": {"Vzz_1e21_V_per_m2": -9.07, "asymmetry": 0.07, "Vzz_axis": "at 80° to its shortest bond (to C)", "isotope": "14N", "quadrupole_coupling_size_MHz": 4.48, "highest_NQR_line_MHz": 3.44}, "N2": {"Vzz_1e21_V_per_m2": -9.5, "asymmetry": 0.33, "Vzz_axis": "at 41° to its shortest bond (to C)", "isotope": "14N", "quadrupole_coupling_size_MHz": 4.7, "highest_NQR_line_MHz": 3.91}, "N3": {"Vzz_1e21_V_per_m2": -8.88, "asymmetry": 0.56, "Vzz_axis": "at 40° to its shortest bond (to C)", "isotope": "14N", "quadrupole_coupling_size_MHz": 4.39, "highest_NQR_line_MHz": 3.91}, "N4": {"Vzz_1e21_V_per_m2": -10.4, "asymmetry": 0.24, "Vzz_axis": "at 67° to the line to its nearest atom, an H", "isotope": "14N", "quadrupole_coupling_size_MHz": 5.16, "highest_NQR_line_MHz": 4.18}, "N5": {"Vzz_1e21_V_per_m2": -4.92, "asymmetry": 0.15, "Vzz_axis": "at 85° to its shortest bond (to C)", "isotope": "14N", "quadrupole_coupling_size_MHz": 2.43, "highest_NQR_line_MHz": 1.92}, "F1": {"Vzz_1e21_V_per_m2": 27.3, "asymmetry": 0.04}, "F2": {"Vzz_1e21_V_per_m2": 28.4, "asymmetry": 0.17}, "F3": {"Vzz_1e21_V_per_m2": 28.4, "asymmetry": 0.15}, "F4": {"Vzz_1e21_V_per_m2": 27.6, "asymmetry": 0.16}, "F5": {"Vzz_1e21_V_per_m2": 27.9, "asymmetry": 0.03}, "F6": {"Vzz_1e21_V_per_m2": 27.4, "asymmetry": 0.03}}}, "structure": {"cell": {"a": 4.562, "b": 5.583, "c": 15.084, "alpha": 97.84, "beta": 90.84, "gamma": 91.79}, "sites": [["C", "1a", 0, 0, 0], ["C", "1a", -0.0058, 0.3372, 0.1583], ["C", "1a", 0.0325, 0.9819, 0.3582], ["C", "1a", 0.0827, 0.2904, 0.4861], ["C", "1a", 0.1182, 0.2407, 0.8373], ["C", "1a", 0.161, 0.0691, 0.4403], ["C", "1a", 0.1634, 0.3977, 0.0787], ["C", "1a", 0.2979, 0.2798, 0.9237], ["C", "1a", 0.6919, 0.0291, 0.2283], ["C", "1a", 0.7528, 0.3351, 0.3673], ["C", "1a", 0.7808, 0.9297, 0.6735], ["C", "1a", 0.7798, 0.8826, 0.7685], ["C", "1a", 0.8228, 0.1145, 0.3194], ["C", "1a", 0.8774, 0.9113, 0.9089], ["C", "1a", 0.8758, 0.4265, 0.4498], ["C", "1a", 0.9063, 0.0704, 0.1546], ["H", "1a", 0.0987, 0.8086, 0.3243], ["H", "1a", 0.1028, 0.9661, 0.1636], ["H", "1a", 0.1264, 0.4038, 0.2179], ["H", "1a", 0.1857, 0.8863, 0.0129], ["H", "1a", 0.2605, 0.2275, 0.7795], ["H", "1a", 0.399, 0.4605, 0.9335], ["H", "1a", 0.4728, 0.1499, 0.9208], ["H", "1a", 0.4934, 0.1269, 0.2185], ["H", "1a", 0.6296, 0.8367, 0.2223], ["H", "1a", 0.6814, 0.8238, 0.0611], ["H", "1a", 0.813, 0.5989, 0.4846], ["H", "1a", 0.7945, 0.4424, 0.1601], ["H", "1a", 0.9679, 0.3869, 0.8334], ["O", "1a", 0.3235, 0.5816, 0.0845], ["N", "1a", 0.1184, 0.248, 0.0004], ["N", "1a", 0.6274, 0.709, 0.7988], ["N", "1a", 0.6909, 0.7278, 0.8887], ["N", "1a", 0.7741, 0.9938, 0.066], ["N", "1a", 0.9423, 0.0154, 0.8353], ["F", "1a", 0.0549, 0.9277, 0.6416], ["F", "1a", 0.2111, 0.3717, 0.565], ["F", "1a", 0.3644, 0.9417, 0.4764], ["F", "1a", 0.554, 0.472, 0.3314], ["F", "1a", 0.6185, 0.7624, 0.6222], ["F", "1a", 0.6759, 0.1488, 0.6655]], "relaxed_in": "r²SCAN+rVV10", "starting_structure": "a measured one from the Crystallography Open Database"}, "ground_state": {"method": "r²SCAN+rVV10", "program": "dft", "energy_above_hull_meV_per_atom": 314, "magnetic_order": "none"}, "notes_on_the_results": {"notes": ["By Löwdin's projections, N1's p orbital along the axis of Vzz holds 1.60 electrons, and the two across it 1.17 each on average; N2's p orbital along the axis of Vzz holds 1.55 electrons, and the two across it 1.10 each on average; N4's p orbital along the axis of Vzz holds 1.74 electrons, and the two across it 1.18 each on average. These counts move charge from anions to cations, so they compare only between sites with like neighbours, and to about 0.03 electron. In our tests such counts followed large changes of a gradient, but not always those of about 10%.", "Where the asymmetry is near 1, Vzz's sign and axis say little."]}, "run_times": {"this_property": ["r²SCAN+rVV10 single point with electric field gradients (41 atoms, 112 k-points): 35 s on 16 vCPUs (AMD EPYC).", "r²SCAN+rVV10 single point (41 atoms, 112 k-points): 42 s on 16 vCPUs (AMD EPYC).", "Together these used 21 vCPU-minutes."]}}